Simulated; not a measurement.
{"formula": "SiP", "space_group": "Cmc2_1", "property": "Bader charges", "method": {"name": "r²SCAN+rVV10, with Bader's analysis of the density", "program": "our DFT code", "known_error": "In our tests on over 100 crystals, our DFT code's and VASP's mean charges of an element differed by 0.01 e in the median, and by about 0.3 e at most, in perchlorates, where our DFT code's match a calculation with all the electrons."}, "notes": ["Sites are numbered by element in the order of the structure's list, and are given only where an element's atoms differ by 0.05 e or more.", "A Bader charge is not an oxidation state: in a salt it's usually smaller, and in an alloy it also counts how the atoms share the space.", "Our own script averages the atoms' charges, and gives any maximum of the density on a bond between two like atoms of a non-metal or metalloid to those atoms.", "The remaining notes are on the crystal's structure and ground state.", "The gap in r²SCAN+rVV10 is typically 20 to 30% too narrow, by our tests."], "values": {"mean_charges_e": {"Si": 1.49, "P": -1.49}, "charges_of_unlike_sites_e": {"Si1": 1.44, "Si2": 1.44, "Si3": 1.51, "Si4": 1.53, "Si5": 1.51, "Si6": 1.52}, "mean_basin_volumes_Å3": {"Si": 11.4, "P": 30.2}}, "structure": {"cell": {"a": 3.518, "b": 20.508, "c": 13.827}, "sites": [["Si", "4a", 0, 0.0599, 0], ["Si", "4a", 0, 0.1707, 0.0416], ["Si", "4a", 0, 0.2021, 0.6129], ["Si", "4a", 0, 0.205, 0.4438], ["Si", "4a", 0, 0.4326, 0.9288], ["Si", "4a", 0, 0.4356, 0.0981], ["P", "4a", 0, 0.0004, 0.6401], ["P", "4a", 0, 0.1138, 0.3521], ["P", "4a", 0, 0.2311, 0.9018], ["P", "4a", 0, 0.3106, 0.6423], ["P", "4a", 0, 0.3444, 0.1897], ["P", "4a", 0, 0.4589, 0.3993]], "relaxed_in": "r²SCAN+rVV10", "starting_structure": "a measured one from the Crystallography Open Database"}, "ground_state": {"method": "r²SCAN+rVV10", "program": "our DFT code", "energy_above_hull_meV_per_atom": 0, "magnetic_order": "none"}, "run_times": {"this_property": ["Our DFT code, r²SCAN+rVV10 single point with Bader charges (24 atoms, 135 k-points): 30 s on 16 vCPUs (AMD EPYC)."]}}